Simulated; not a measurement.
{"formula": "CdHCl", "space_group": "P2_1/c", "property": "relaxed structure and formation energy", "method": {"name": "r²SCAN", "program": "dft", "known_error": "On oxides and halides in our tests, it missed measured formation enthalpies by 0.07 eV per atom and volumes by 1% on average. Its competing phases and elements may have used any of our builds. Put on one zero, their energies agreed within 0.13 meV per atom in nine of ten, but about one magnetic run in fifty ended in another state."}, "notes": ["The hull is built from a list of measured and predicted phases of these elements, in the same method. Most of those were relaxed by a learned potential and then loosely by DFT, which in a few left the potential's cell as it was.", "The formation energy leaves out zero-point energy, which matters with so much hydrogen.", "The formation energy is relative to hcp Cd, H₂ molecules and Cl₂ molecules.", "Our list of phases has no other structure of this formula, so none was compared.", "The gap in r²SCAN is typically 20 to 30% too narrow, by our tests."], "values": {"formation_energy_eV_per_atom": -0.651, "energy_above_hull_meV_per_atom": 38, "cohesive_energy_eV_per_atom": 2.22, "band_gap_eV": 2.07, "gap_is_direct": false, "least_direct_gap_eV": 2.22, "density_g_per_cm3": 3.94, "volume_Å3_per_atom": 20.93, "magnetic_order": "none", "dimensions_of_bonding": 3, "is_polar": false, "nearest_neighbours_Å": {"H–H": 0.74, "Cd–Cl": 2.65}, "neighbours": {"Cd": "4 Cl (3 at 2.65 to 2.84 and 1 at 3.23 Å) and 1 Cd at 2.65 Å [CdCl₄, all to one side, with angles of 73 to 138°]", "H": "1 H at 0.74 Å", "Cl": "4 Cd (3 at 2.65 to 2.84 and 1 at 3.23 Å)"}, "lowest_mixture_of_other_formulas": [{"formula": "CdCl2", "space_group": "R-3m", "share_of_atoms": 0.5, "formation_energy_eV_per_atom": -1.378, "structure_is_from": "the Materials Project"}, {"formula": "H2", "share_of_atoms": 0.333}, {"formula": "Cd", "share_of_atoms": 0.167}], "energy_above_that_mixture_meV_per_atom": 38}, "structure": {"cell": {"a": 4.103, "b": 10.786, "c": 7.003, "beta": 125.87}, "sites": [["Cd", "4e", 0.015, 0.1226, 0.0168], ["H", "4e", 0.0773, 0.5136, 0.9943], ["Cl", "4e", 0.4802, 0.2225, 0.48]], "relaxed_in": "r²SCAN", "before_relaxation": {"source": "a calculated one from the Alexandria database", "space_group": "P2_1/c", "cell": {"a": 4.037, "b": 10.976, "c": 7.386, "beta": 123.12}, "sites": [["Cd", "4e", 0.0159, 0.1215, 0.0133], ["H", "4e", 0.0634, 0.5245, 0.9984], ["Cl", "4e", 0.4218, 0.2291, 0.4178]]}}, "notes_on_the_results": {"notes": ["DFT reaches this structure both by itself and after a learned potential has taken the relaxation's first steps. No distortion of lower symmetry was looked for, except any that an order of spins or orbitals brings, so the crystal may be unstable against one.", "Through its 4 Cl, Cd shares edges with 4 Cd, and corners with 4 Cd (Cd–Cl–Cd 101 to 138°).", "No moments survive from a start with parallel spins.", "The band gap is indirect, from a point near k = (0.29, 0, −0.29) to Γ. The least direct gap lies at Γ. Here k is in the reciprocal axes of the conventional cell."]}, "run_times": {"relaxation_and_ground_state": ["The learned potential PET-MAD, first guess at the structure, which DFT may not use (12 atoms): 20 s on 4 vCPUs (AMD EPYC).", "r²SCAN single point, 2 runs (12 atoms, spin-polarised): 13 s (40 k-points) and 14 s (36 k-points) on 4 vCPUs (Intel Xeon).", "r²SCAN relaxation, 4 runs (12 atoms): from 8 s (24 k-points, 2 steps) to 44 s (40 k-points, 22 steps) on 4 vCPUs (Intel Xeon), summing to 1.7 min.", "r²SCAN relaxation (12 atoms, 162 k-points, 2 steps): 9 s on 16 vCPUs (Intel Xeon).", "r²SCAN single point with band energies (12 atoms, 40 k-points, bands at 109 k-points): 8 s on 16 vCPUs (Intel Xeon).", "r²SCAN single point with band energies (12 atoms, 40 k-points, bands at 15 k-points): 9 s on 4 vCPUs (Intel Xeon).", "Together these used 15 vCPU-minutes."]}}